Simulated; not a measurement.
{"formula": "CeMgSn2", "space_group": "I-42m", "property": "magnetic moments under pressure", "method": {"name": "r²SCAN, from cells of slightly less and more volume with the shape and atoms relaxed, at 0 K", "program": "dft", "known_error": "In our tests of r²SCAN on three strongly magnetic metals, the net moment's fall with pressure was within 12% of the measured one in two of them, but three times too small in YFe₂, and in 29 crystals whose d ln m/d ln V was 1 or more, another meta-GGA found no magnetic order in half, and typically differed by a factor of two in the rest."}, "notes": ["The values leave out spin–orbit coupling.", "The remaining notes are on the crystal's structure and ground state.", "r²SCAN leaves the 4f electron of trivalent Ce at the Fermi level, which can make an insulator a metal. A partly filled 4f shell has several states in r²SCAN, and a calculation can end in one that is up to 0.1 eV per atom above the lowest.", "r²SCAN can give a metal moments that are too large, or that the real one lacks, and can choose the wrong order."], "caution": "Some of these results are doubtful; see the notes after them.", "structure": {"cell": {"a": 8.307, "c": 12.385}, "sites": [["Ce", "4d", 0, 0.5, 0.25], ["Ce", "4e", 0, 0, 0.1581], ["Mg", "8i", 0.1671, 0.1671, 0.3954], ["Sn", "8f", 0.3228, 0, 0], ["Sn", "8i", 0.1924, 0.1924, 0.6555]], "relaxed_in": "r²SCAN", "starting_structure": "a calculated one from the Open Quantum Materials Database"}, "values": {"log_moment_slope_with_log_volume": null, "hydrostatic_bulk_modulus_GPa": null}, "ground_state": {"method": "r²SCAN", "program": "dft", "energy_above_hull_meV_per_atom": 8, "magnetic_order": "ferromagnetic", "kind_of_order_is_decided_in_this_method": false}, "notes_on_the_results": {"notes": ["Under pressure the energy jumps in a strained cell, as it does where the electrons end in another state, so no slope is given.", "Its elastic constants didn't settle whether the structure is mechanically stable, and these results are for it with its symmetry kept.", "The remaining notes are on the crystal's structure and ground state.", "The magnetic order is undecided, since the states that were compared may fill their orbitals differently.", "Spin–orbit coupling takes the ground state's density of states at the Fermi level from 0.23 to 0.93 per eV per atom. So large a change may come from a sharp peak, and is then unreliable."]}, "run_times": {"this_property": ["r²SCAN relaxation in a fixed cell, 3 runs (16 atoms, 200 k-points, spin-polarised): from 6.5 min (4 steps) to 26 min (6 steps) on 16 vCPUs (AMD EPYC), summing to 42 min."]}}